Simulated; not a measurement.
{"formula": "Cu2ZnSiS4", "space_group": "Pc", "property": "point defect", "of": {"defect": "Si vacancy"}, "method": {"name": "HSE06 supercell at one k-point, with the atoms held where r²SCAN left them after a search in PBEsol, and corrected for its size", "program": "VASP 6.6.1, with our DFT code for the band gap and the permittivities, and pydefect 0.10.1 for the correction", "known_error": "This sort of defect wasn't checked systematically, but donors' levels deeper than 0.1 eV were 0.3 eV from measured ones on average, and anion vacancies' 0.5 eV."}, "notes": ["Charges from +4 to −4 were calculated, in a supercell of 64 atoms whose images lie 11.5 Å apart. There, at one mean-value k-point, away from Γ, VASP relaxed 67 defect structures with PBEsol, and then, with r²SCAN, the best at each charge that the defect held. A relaxation stops, often at its first step in the second functional, once it is predicted to gain under 4 meV more in the first or 8 meV in the second, and that gain is counted. One that runs out of steps may have up to 50 meV left. The size correction (after Kumagai and Oba) uses a static permittivity of 8.5 to 9.0 by axis.", "At a charge of −2 or above, the vacancy's holes can bond the anions around it in many ways. So further starting structures brought those anions together, or moved one towards the empty site. The most promising new structures, if any, were also relaxed in r²SCAN, and count where it finds them clearly lower. A still lower one isn't ruled out.", "The remaining notes are on the crystal's structure and ground state.", "r²SCAN puts Cu's and Ag's filled d levels too high, so such a compound's gap is typically 0.6 to 1.1 eV too narrow, and can close."], "caution": "Some of these results are doubtful; see the notes after them.", "structure": {"cell": {"a": 6.112, "b": 6.368, "c": 9.575, "beta": 129.64}, "sites": [["Cu", "2a", 0, 0.1542, 0], ["Cu", "2a", 0.2458, 0.329, 0.7508], ["Zn", "2a", 0.747, 0.3254, 0.2467], ["Si", "2a", 0.5033, 0.1732, 0.499], ["S", "2a", 0.1566, 0.175, 0.5034], ["S", "2a", 0.3762, 0.3297, 0.2586], ["S", "2a", 0.6209, 0.1424, 0.9947], ["S", "2a", 0.8625, 0.3263, 0.7397]], "relaxed_in": "r²SCAN", "starting_structure": "a calculated one from the Materials Project"}, "values": {"host_band_gap_eV": 3.05, "stable_charges": null, "transition_levels": [{"charges": "+2/+1", "above_valence_band_eV": null, "below_conduction_band_eV": null}, {"charges": "+1/0", "above_valence_band_eV": null, "below_conduction_band_eV": null}, {"charges": "0/-1", "above_valence_band_eV": 0.99, "below_conduction_band_eV": 2.06}, {"charges": "-1/-2", "above_valence_band_eV": null, "below_conduction_band_eV": null}, {"charges": "-2/-3", "above_valence_band_eV": null, "below_conduction_band_eV": null}, {"charges": "-3/-4", "above_valence_band_eV": null, "below_conduction_band_eV": null}]}, "ground_state": {"method": "r²SCAN", "program": "our DFT code", "energy_above_hull_meV_per_atom": 0, "magnetic_order": "none"}, "notes_on_the_results": {"notes": ["VASP then ran HSE06 on seven of the defect's structures and on the perfect cell, with the atoms held. Those are the states that were stable in r²SCAN or might become so, and the hybrid hasn't tested any other charge. The valence-band top is the perfect cell's highest level, moved by r²SCAN's step from its k-point to the true top, and the gap of 3.1 eV is HSE06's by our DFT code.", "A hybrid can put a charge's structures and spins in another order than r²SCAN does, and tends to favour bonds between anions. So any other one that r²SCAN had relaxed was to be repeated too, if by r²SCAN's differences of energy it would come within 0.2 eV of being stable in HSE06, or within 0.8 eV where it has more such bonds than r²SCAN's choice. That added seven runs, at a charge of +1, 0, −1 and −2. For the charge of 0, a state with two more such bonds and no unpaired electron lies 0.39 eV below the first one that HSE06 ran, and takes its place. r²SCAN had put it 0.33 eV above its own choice.", "The level (0/−1) lies 0.99 eV above the valence-band top and 2.06 eV below the conduction-band bottom.", "At a charge of −4, its 4 nearest S (at first 2.15 Å away) move by under 0.05 Å on average. At a charge of −3, with one unpaired electron and 41% of the atoms' spin on two S, its 4 nearest S (at first 2.15 Å away) move by under 0.05 Å on average. At a charge of −2, with two unpaired electrons and 46% of the atoms' spin on three S, its 4 nearest S (at first 2.15 Å away) move by under 0.05 Å on average. At a charge of −1, with three unpaired electrons and 57% of the atoms' spin on four S and two Cu, its 4 nearest S (at first 2.15 Å away) move about 0.05 Å outwards. At a charge of 0, one S atom nearby moves 1.5 Å towards the site, and then has 2 S at 2.12 to 2.17 Å. At a charge of +1, with one unpaired electron and 65% of the atoms' spin on two S, one S atom nearby moves 1.9 Å, into the empty site, and then has 2 S at 2.09 to 2.12 Å. At a charge of +2, one S atom nearby moves 2.1 Å, into the empty site, and then has 3 S at 2.14 to 2.20 Å.", "Each charge's spin was chosen at a k-point that splits degenerate levels, and in PBEsol unless another came close there, so a higher one may be the true one. At a charge of +2 it has in effect become S on Si's site beside a vacancy of S. No barrier to that change was calculated, so a plain vacancy may persist, with other levels. Only the nearest neighbours are listed, so longer bonds may be left out.", "The study in r²SCAN has these doubts, which the hybrid hasn't tested. With the Fermi level at the conduction-band bottom, Zn on Si's site and a distant vacancy of Zn together may cost less, so there this vacancy may turn into such a pair.", "The charge 0 is stable by only 0.05 eV, which is within this method's error, so it may not be stable at all. HSE06 often makes so wide a gap too narrow, by a few tenths of an eV or, in the widest, by over 2 eV, so levels may lie further from one edge or both than is given, and one just inside the true gap may be missed.", "Separate calculations, on this crystal or similar ones, suggest that, at a charge of 0, −1, −2, −3 or −4, the vacancy may have a lower structure than this search found, in which an atom of another element has left its own site for the empty one. So the values that this is estimated to change most aren't given, and others may be off by some tenths of an eV. The other values and notes are for the structures that were found, which may persist behind a barrier that wasn't calculated."]}, "run_times": {"this_property": ["Our DFT code, r²SCAN single point (16 atoms, 36 k-points): 18 s on 4 vCPUs (Intel Xeon Platinum 8488C).", "Our DFT code, HSE06 single point with band energies (16 atoms, 36 k-points, bands at 3 k-points): 1.7 min on 16 vCPUs (AMD EPYC).", "Our DFT code, r²SCAN single point with band energies (16 atoms, 64 k-points, bands at 4 k-points): 24 s on 4 vCPUs (AMD EPYC).", "Our DFT code, r²SCAN DFPT Γ-point phonons, permittivity and Born charges with their ground state (16 atoms, 54 k-points, further k-points of its own for the field's response): 7.7 min on 4 vCPUs (Intel Xeon Platinum 8259CL).", "pydefect, finite-size charge corrections, 85 runs: 2 to 4 s each on 4 vCPUs, summing to 3.5 min.", "Its runs, timed or not, include those on the perfect crystal, and the semilocal search for the defect's structures."]}}